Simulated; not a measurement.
{"formula": "Y3Fe4B4C3", "space_group": "I4/mmm", "property": "electric field gradients and quadrupole couplings", "method": {"name": "r²SCAN", "program": "dft", "known_error": "In our tests on 74 crystals, none a known magnet or with a U, 83 quadrupole couplings lay typically 10% from the measured ones, but small ones can be far off, and in four salts with nearly degenerate d orbitals Fe's Mössbauer splittings were mostly 1.6 to 3 times too large."}, "notes": ["The gradients are for atoms at rest. Vzz is the tensor's principal value of largest size. A coupling is the size of eQVzz/h, for the isotope's tabulated quadrupole moment Q (Stone, IAEA, INDC(NDS)-0833, 2021). A site's number counts its element's sites in the structure's order.", "The gradients are those of the magnetic state, whose order, uneven filling of the orbitals or slight distortion can give a site a gradient or an asymmetry that the structure's symmetry forbids. Where it makes a site's atoms differ, the largest is given. An NQR line leaves out the hyperfine field of that order, which would split it.", "The remaining notes are on the crystal's structure and ground state.", "r²SCAN puts the magnetic metals Cr, Fe and Co too low in energy beside many of their compounds, so one that has been made can seem unstable, most of all where that element is among its competing phases.", "r²SCAN can give a metal moments that are too large, or that the real one lacks, and can choose the wrong order."], "values": {"sites": {"Y1": {"Vzz_1e21_V_per_m2": 4.03, "asymmetry": 0.0}, "Y2": {"Vzz_1e21_V_per_m2": 3.1, "asymmetry": 0.0}, "Fe": {"Vzz_1e21_V_per_m2": 2.3, "asymmetry": 0.55}, "B1": {"Vzz_1e21_V_per_m2": -2.15, "asymmetry": 0.0, "Vzz_axis": "along c (towards a neighbouring C)", "isotope": "11B", "quadrupole_coupling_size_MHz": 2.11, "highest_NQR_line_MHz": 1.06}, "B2": {"Vzz_1e21_V_per_m2": -1.56, "asymmetry": 0.0, "Vzz_axis": "along c (towards a neighbouring C)", "isotope": "11B", "quadrupole_coupling_size_MHz": 1.53, "highest_NQR_line_MHz": 0.767}, "C1": {"Vzz_1e21_V_per_m2": -2.73, "asymmetry": 0.0}, "C2": {"Vzz_1e21_V_per_m2": -2.92, "asymmetry": 0.0}}}, "structure": {"cell": {"a": 3.513, "c": 27.269}, "sites": [["Y", "2a", 0, 0, 0], ["Y", "4e", 0, 0, 0.2974], ["Fe", "8g", 0, 0.5, 0.1022], ["B", "4e", 0, 0, 0.1535], ["B", "4e", 0, 0, 0.4461], ["C", "2b", 0, 0, 0.5], ["C", "4e", 0, 0, 0.2072]], "relaxed_in": "r²SCAN", "starting_structure": "a calculated one from the Open Quantum Materials Database"}, "ground_state": {"method": "r²SCAN", "program": "dft", "energy_above_hull_meV_per_atom": 59, "magnetic_order": "antiferromagnetic"}, "notes_on_the_results": {"notes": ["By Löwdin's projections, B1's p orbital along the axis of Vzz holds 1.02 electrons, and the two across it 0.84 each on average; B2's p orbital along the axis of Vzz holds 1.00 electrons, and the two across it 0.88 each on average. These counts move charge from anions to cations, so they compare only between sites with like neighbours, and to about 0.03 electron. In our tests an imbalance of under 0.2 electron followed the gradient poorly.", "At Y1, Y2, Fe, C1 and C2, a coarser mesh of k-points may change the gradient by up to a quarter, or by 0.04 × 10²¹ V/m² where it is small."]}, "run_times": {"this_property": ["r²SCAN single point with electric field gradients, 2 runs (28 atoms, spin-polarised): 35 s (144 k-points) and 53 s (288 k-points) on 16 vCPUs (AMD EPYC).", "r²SCAN single point (28 atoms, 256 k-points, spin-polarised): 76 s on 16 vCPUs (Intel Xeon).", "Together these used 44 vCPU-minutes."]}}